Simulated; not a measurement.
{"formula": "Cd3Te2Se", "space_group": "Cc", "property": "Bader charges", "method": {"name": "r²SCAN+rVV10, with Bader's analysis of the density", "program": "our DFT code", "known_error": "In our tests on over 100 crystals, our DFT code's and VASP's mean charges of an element differed by 0.01 e in the median, and by about 0.3 e at most, in perchlorates, where our DFT code's match a calculation with all the electrons."}, "notes": ["Sites are numbered by element in the order of the structure's list, and are given only where an element's atoms differ by 0.05 e or more.", "A Bader charge is not an oxidation state: in a salt it's usually smaller, and in an alloy it also counts how the atoms share the space.", "Our own script averages the atoms' charges, and gives any maximum of the density on a bond between two like atoms of a non-metal or metalloid to those atoms.", "The values leave out spin–orbit coupling.", "The remaining notes are on the crystal's structure and ground state.", "Without spin–orbit coupling, a narrow gap in r²SCAN+rVV10 of a compound of Sb, Te, Hg or Tl can be too wide as well as too narrow.", "With spin–orbit coupling a gap in r²SCAN+rVV10 is usually too narrow, so it needn't be nearer the real one than the gap without."], "structure": {"cell": {"a": 7.81, "b": 13.532, "c": 7.806, "beta": 109.41}, "sites": [["Cd", "4a", 0, 0.0754, 0], ["Cd", "4a", 0.0037, 0.2406, 0.518], ["Cd", "4a", 0.0237, 0.4162, 0.0192], ["Te", "4a", 0.3832, 0.0845, 0.1371], ["Te", "4a", 0.3844, 0.2533, 0.6366], ["Se", "4a", 0.384, 0.4198, 0.138]], "relaxed_in": "r²SCAN+rVV10", "starting_structure": "a calculated one from the Alexandria database"}, "values": {"mean_charges_e": {"Cd": 0.68, "Te": -0.61, "Se": -0.81}, "charges_of_unlike_sites_e": {"Cd1": 0.72, "Cd2": 0.66, "Cd3": 0.66}, "mean_basin_volumes_Å3": {"Cd": 23.8, "Te": 43.9, "Se": 35.4}}, "ground_state": {"method": "r²SCAN+rVV10", "program": "our DFT code", "energy_above_hull_meV_per_atom": 7, "magnetic_order": "none"}, "run_times": {"this_property": ["Our DFT code, r²SCAN+rVV10 single point with Bader charges (12 atoms, 108 k-points): 28 s on 16 vCPUs (Intel Xeon)."]}}